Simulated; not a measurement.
{"formula": "Y3InO", "space_group": "P6_3/mmc", "property": "orbital make-up of the electronic states", "method": {"name": "r²SCAN, with Löwdin's projections of the states", "program": "our DFT code", "known_error": "In our tests on 61 crystals, our DFT code and VASP agreed within 0.05 eV on a centre and 1 point on a share nine times in ten, but another choice of orbitals often changes a share by 10 to 60% of itself, and typically moves a centre by 0.1 eV, or by 0.3 for an early metal's d and 0.7 for a metal's p."}, "notes": ["Our DFT code projects the states on free atoms' orbitals, made orthogonal by Löwdin's method, and our own script averages over energy, so counts and shares are approximate.", "A shell's centre is the mean energy of the middle 80% of its filled states, over all its element's atoms, and its marks are the means around their 10% and 90% points. Its count includes its share of the bonds, so a formally empty shell has one too.", "What a shell has below the lowest energy that is counted, as in the 2s bands of N, O and F, is left out, so its count can be short.", "Energies are from the Fermi level, and states are counted down to −12 eV, or −17 for In 5s. A shell may have gaps between its marks, so its centre is a mean and needn't be a level. Weight in a distant band can pull a mark far out, and the centre too.", "Densities of states are of both spins, and are converged to about 5%, except beside narrow peaks and in dips. Those at the Fermi level are averaged over about 0.1 eV, so beside a steep edge they take in its tail.", "The rest of the states lies in shells that aren't named, such as most elements' outer s, or in no orbital, as between the atoms. Most metals' empty p shells aren't projected on, so their neighbours' counts and shares take in part of that weight.", "The d shell of Y is wide enough to take in part of the neighbours' states, so its weight in the filled states and at the Fermi level can be too high.", "These states are calculated without spin–orbit coupling, which would split In 5p.", "The remaining notes are on the crystal's structure and ground state.", "r²SCAN can give a metal moments that are too large, or that the real one lacks, and can choose the wrong order."], "values": {"filled_shells": {"Y 4d": {"electrons_per_atom": 1.9, "centre_eV": -2.25, "lower_mark_eV": -6.3, "upper_mark_eV": -0.4}, "In 5s": {"electrons_per_atom": 1.1, "centre_eV": -5.91, "lower_mark_eV": -6.9, "upper_mark_eV": -4.9}, "In 5p": {"electrons_per_atom": 2.6, "centre_eV": -1.96, "lower_mark_eV": -3.0, "upper_mark_eV": -1.1}, "O 2p": {"electrons_per_atom": 4.9, "centre_eV": -6.27, "lower_mark_eV": -7.0, "upper_mark_eV": -5.0}}, "states_at_the_fermi_level_per_eV_per_atom": 0.49, "mean_states_per_eV_per_atom_in_ranges_from_the_fermi_level": {"−1.5 to 0 eV": 0.49, "−0.3 to 0 eV": 0.38, "0 to 0.3 eV": 0.61, "0 to 1.5 eV": 0.79}, "shares_at_the_fermi_level_percent": {"Y 4d": 84, "In 5p": 5, "O 2p": 2, "In 5s": 1, "the rest": 8}, "states_at_the_fermi_level_per_eV_per_atom_of_its_element": {"Y 4d": 0.69, "In 5s": 0.02, "In 5p": 0.13, "O 2p": 0.059}}, "structure": {"cell": {"a": 6.789, "c": 5.614}, "sites": [["Y", "6h", 0.8338, 0.6676, 0.25], ["In", "2c", "1/3", "2/3", 0.25], ["O", "2a", 0, 0, 0]], "relaxed_in": "r²SCAN", "starting_structure": "a calculated one from the Alexandria database"}, "ground_state": {"method": "r²SCAN", "program": "our DFT code", "energy_above_hull_meV_per_atom": 26, "magnetic_order": "ferromagnetic", "kind_of_order_is_decided_in_this_method": false}, "notes_on_the_results": {"notes": ["Within 1.5 eV of the Fermi level the density of states, per eV and atom and averaged over about 0.1 eV, is highest (0.96) at +0.90 eV. Within 1.5 eV of the Fermi level it is lowest (0.25) at −0.40 eV.", "The remaining notes are on the crystal's structure and ground state.", "Another structure of this formula, one built by analogy with a form of Pr₃InO, in space group Pm-3m, lies 11 meV per atom below the crystal."]}, "run_times": {"this_property": ["Our DFT code, r²SCAN single point with density of states (10 atoms, 252 k-points, 1,452-point k-mesh for the density of states, spin-polarised): 32 s on 16 vCPUs (AMD EPYC)."]}}